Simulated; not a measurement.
{"formula": "Ba2MgSi2O7", "space_group": "C2/c", "property": "point defect", "of": {"defect": "K on Ba's site"}, "method": {"name": "r²SCAN supercell at one k-point, searched from several starting structures in PBEsol, corrected for its size, and set against HSE06's band edges", "program": "VASP 6.6.1, with our DFT code for the band edges and the permittivity, and pydefect 0.10.1 for the correction", "known_error": "Twenty-four acceptors' levels were 0.26 eV from measured ones on average, and mostly too deep, and localised holes were up to 0.8 eV too deep; formation energies were 0.5 eV off for Schottky and Frenkel pairs, nearly all in halides, and a like calculation of neutral oxygen vacancies was 0.8 eV off."}, "notes": ["Charges from +1 to −1 were calculated, in a supercell of 72 atoms whose images lie 9.6 Å apart. There, at one mean-value k-point, away from Γ, VASP relaxed ten defect structures with PBEsol, and then, with r²SCAN, the best at each charge that the defect held. A relaxation stops, often at its first step in the second functional, once it is predicted to gain under 4 meV more in the first or 8 meV in the second, and that gain is counted. One that runs out of steps may have up to 50 meV left. The size correction (after Kumagai and Oba) uses a static permittivity of 7.3 to 9.7 by axis.", "The remaining notes are on the crystal's structure and ground state.", "The gap in r²SCAN is typically 20 to 30% too narrow, by our tests."], "caution": "Some of these results are doubtful; see the notes after them.", "structure": {"cell": {"a": 8.429, "b": 10.739, "c": 8.463, "beta": 110.77}, "sites": [["Ba", "8f", 0.2264, 0.0437, 0.4742], ["Mg", "4e", 0, 0.7417, 0.25], ["Si", "8f", 0.1145, 0.2835, 0.1367], ["O", "4e", 0, 0.3343, 0.25], ["O", "8f", 0.0291, 0.3523, 0.9551], ["O", "8f", 0.1105, 0.1337, 0.132], ["O", "8f", 0.1983, 0.1567, 0.7673]], "relaxed_in": "r²SCAN", "starting_structure": "a calculated one from the Materials Project"}, "values": {"host_band_gap_eV": 6.25, "stable_charges": [0, -1], "further_charges_may_be_stable": true, "transition_levels": [{"charges": "0/-1", "above_valence_band_eV": 1.49, "below_conduction_band_eV": 4.76, "kind": "hole localised at the defect"}], "formation_energy_with_fermi_level_at_valence_band_top_eV": {"0": 1.4, "-1": 2.89}, "formation_energy_with_fermi_level_in_mid_gap_eV": -0.24, "growth_for_these_energies": {"favours_the_defect": "most", "chemical_potentials_from_elements_at_0_K_eV": {"K": -2.3, "Ba": -5.69}, "in_equilibrium_with": ["O₂ gas at 1000 K and 1 bar", "solid K₂MgSi₃O₈ (structure by analogy)", "solid K₂MgSiO₄ from the Materials Project"]}, "unpaired_electrons": {"0": 1, "-1": 0}, "capture_of_a_carrier": {"charge_before": 0, "captures": "electron", "zero_phonon_line_eV": 4.76, "relaxation_energy_eV": 1.29, "mean_phonon_energy_meV": 73, "huang_rhys_factor": 17.8, "classical_barrier_to_nonradiative_capture_eV": 2.33, "emission_peak_if_radiative_eV": 3.47, "emission_width_at_300_K_eV": 0.77}}, "ground_state": {"method": "r²SCAN", "program": "our DFT code", "energy_above_hull_meV_per_atom": 0, "magnetic_order": "none"}, "notes_on_the_results": {"notes": ["Aligned by the mean electrostatic potential, HSE06's valence-band top lies 0.81 eV below r²SCAN's, and its conduction-band bottom 0.25 eV above r²SCAN's, whose gap is 5.19 eV with the supercell's settings. Unless it is said below, a deep level stays put while those edges move, so its depth changes by that edge's shift.", "At the level (0/−1) the hole is localised on a single O (one with 2 Ba, 1 K and 1 Si neighbours). Its energy is taken from the orbital that it empties, in the distorted cell with that orbital filled, since r²SCAN would spread it out, and moves with the valence-band top from r²SCAN to HSE06. It isn't known whether the defect can turn positive, since no starting structure put a second hole into the first one's distortion.", "At a charge of −1, it has 8 O at 2.76 to 3.02 Å, where Ba had 8 O at 2.70 to 2.94 Å. At a charge of 0 the defect has the localised hole. 84% of its orbital is on one O. The O's bond to Si, of 1.60 Å, lengthens by 0.08 Å, its 2 bonds to Ba, of 2.74 to 2.80 Å, lengthen by between 0.16 and 0.19 Å, and its bond to K, of 2.76 Å, lengthens by 0.22 Å.", "At a charge of 0 the defect can capture an electron from the conduction-band bottom, which frees 4.76 eV. The atoms then move, by 3.7 amu^½ Å in mass-weighted distance, and give 1.29 eV to phonons, so the emission peaks at 3.47 eV. Of that relaxation, 0.39 eV is the correction for the cell's size, mostly for the ions' polarisation beyond it. The motion and its forces are only those within the cell. By the forces that set off that motion, the phonons' mean energy is 73 meV, and so the Huang–Rhys factor is 18. That makes the band 0.72 eV wide at half its height in the cold, and 0.77 eV at 300 K. The two states' parabolas cross 2.3 eV up, which is the classical barrier to capture without light. Any error in HSE06's gap passes into these energies. Stiff modes rule the phonons' mean energy, so the Huang–Rhys factor is a lower bound. In our tests in GaN, this method's emission peaks were 0.15 to 0.9 eV too low.", "By this method a hole also traps itself in the perfect crystal, by 0.79 eV, so no more than the rest of its depth binds it to the defect.", "With the Fermi level at the valence-band top, the formation energy is 2.96 eV at a charge of +1. By these runs that charge is never stable, and in a larger cell the defect may not keep it.", "O₂ is taken as no richer than at 1000 K and 1 bar, and all else is at 0 K. With the Fermi level less than 3.37 eV below the conduction-band bottom its energy is below zero, so it would form until it had pushed the Fermi level back.", "Only the nearest neighbours are listed, so longer bonds may be left out. HSE06 often makes so wide a gap too narrow, by a few tenths of an eV or, in the widest, by over 2 eV, so levels may lie further from one edge or both than is given, and one just inside the true gap may be missed. The edges' error also passes into the formation energies of charged states, and of those with a shallow or localised carrier.", "Another form of this crystal is 1 meV per atom lower, so this one may be unstable to a distortion that this supercell can't hold."]}, "run_times": {"this_property": ["Our DFT code, r²SCAN single point (24 atoms, 30 k-points): 12 s on 4 vCPUs (AMD EPYC).", "Our DFT code, HSE06 single point with band energies (24 atoms, 18 k-points, bands at 1 k-point): 72 s on 16 vCPUs (AMD EPYC).", "Our DFT code, r²SCAN single point with band energies (24 atoms, 63 k-points, bands at 4 k-points): 9 s on 16 vCPUs (AMD EPYC).", "Our DFT code, r²SCAN DFPT Γ-point phonons, permittivity and Born charges with their ground state (24 atoms, 30 k-points, further k-points of its own for the field's response): 49 s on 16 vCPUs (AMD EPYC).", "pydefect, finite-size charge corrections, 18 runs: 2 to 3 s each on 4 vCPUs (AMD EPYC), summing to 39 s.", "Its runs, timed or not, include those on the perfect crystal, and any on an element, but not those behind its hull of competing phases."]}}